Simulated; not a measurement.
{"formula": "Mg2NiSbO6", "space_group": "P2_1/m", "property": "band gap and magnetic moments under pressure", "method": {"name": "r²SCAN+U (U = 2.4 eV on Ni), from cells of slightly less and more volume with the shape and atoms relaxed, at 0 K", "program": "dft", "known_error": "In our tests of r²SCAN on nine mostly stiff crystals without moments, the gap's dE/d ln V was on average 1.0 eV from the measured one and its dE/dP 7 meV per GPa, though a soft crystal's error per GPa can be many times that, and those tests say nothing of a magnet's slopes."}, "notes": ["The slopes leave out spin–orbit coupling, which can change them.", "The remaining notes are on the crystal's structure and ground state.", "In our tests on oxides, the gap in r²SCAN with a U missed measured ones by 0.5 eV on average, and was about as often too wide as too narrow.", "r²SCAN+U can choose the wrong magnetic order, or give one to a crystal that really has none."], "caution": "Some of these results are doubtful; see the notes after them.", "values": {"gap_slope_with_pressure_meV_per_GPa": null, "gap_slope_with_log_volume_eV": null, "least_direct_gap_slope_with_log_volume_eV": -2.41, "log_moment_slope_with_log_volume": 1.71, "hydrostatic_bulk_modulus_GPa": 160}, "structure": {"cell": {"a": 5.181, "b": 7.408, "c": 5.278, "beta": 94.21}, "sites": [["Mg", "2e", 0.025, 0.25, 0.5732], ["Mg", "2e", 0.5248, 0.25, 0.0314], ["Ni", "2a", 0, 0, 0], ["Sb", "2d", 0.5, 0, 0.5], ["O", "2e", 0.6329, 0.25, 0.4228], ["O", "2e", 0.8868, 0.25, 0.9276], ["O", "4f", 0.1678, 0.0626, 0.3176], ["O", "4f", 0.3342, 0.0696, 0.804]], "relaxed_in": "r²SCAN+U (U = 2.4 eV on Ni)", "starting_structure": "a calculated one from the Alexandria database"}, "ground_state": {"method": "r²SCAN+U", "program": "dft", "energy_above_hull_meV_per_atom": 128, "band_gap_eV": 0.26, "band_gap_with_spin_orbit_eV": 0.26, "magnetic_order": "ferromagnetic", "kind_of_order_is_decided_in_this_method": false}, "notes_on_the_results": {"notes": ["With 1% less and more volume (steps of 0.01 in ln V), and the shape and atoms relaxed, in the same magnetic order, the pressure changes by +1.64 and −1.57 GPa, which is a bulk modulus of 160 GPa. Each 1% of volume changes a by 0.44%, b by 0.31% and c by 0.27%, and the angles too.", "The r²SCAN+U gap changes by −16 meV when squeezed and by +12 meV when stretched. Those make no single slope, as the top of the valence bands moves to another k-point when stretched. The squeezed side alone gives a dE/d ln V of 1.64 eV and the stretched side 1.16, and neither counts as a result.", "The least direct gap changes by +23 meV when squeezed and by −25 meV when stretched, so its dE/d ln V is −2.41 eV and its dE/dP is 15.0 meV per GPa.", "The integral of the spin density's size, which is 0.16 μB per atom, changes by −1.68% when squeezed and by +1.74% when stretched, so d ln m/d ln V is 1.71. The net moment doesn't change.", "The remaining notes are on the crystal's structure and ground state.", "The magnetic order is undecided, since the lowest states are too close to rank with confidence.", "The gap depends on the order: in r²SCAN+U and on the same k-points, another state, with opposed spins and no net moment, has a gap that is 0.07 eV wider."]}, "run_times": {"this_property": ["r²SCAN+U relaxation in a fixed cell, 9 runs (20 atoms, 192 k-points, spin-polarised): from 18 s (1 step) to 62 s (5 steps) on 16 vCPUs (AMD EPYC), summing to 6.2 min.", "r²SCAN+U single point with band energies, 3 runs (20 atoms, 192 k-points, bands at 206 k-points, spin-polarised): 36 to 48 s each on 16 vCPUs (AMD EPYC), summing to 2.0 min.", "Together these used 2.2 vCPU-hours."]}}